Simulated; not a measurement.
{"formula": "FeTa3S6", "space_group": "P6_322", "property": "magnetic moments under pressure", "method": {"name": "r²SCAN, from cells of slightly less and more volume with the shape and atoms relaxed, at 0 K", "program": "dft", "known_error": "In our tests of r²SCAN on three strongly magnetic metals, the net moment's fall with pressure was within 12% of the measured one in two of them, but three times too small in YFe₂, and in 29 crystals whose d ln m/d ln V was 1 or more, another meta-GGA found no magnetic order in half, and typically differed by a factor of two in the rest."}, "notes": ["The values leave out spin–orbit coupling.", "The remaining notes are on the crystal's structure and ground state.", "Without a U, r²SCAN can turn an insulating sulfide or selenide with moments into a metal, as r²SCAN did GaV₄S₈ in our tests, though most such metals had no gap in HSE06 either.", "r²SCAN can give a metal moments that are too large, or that the real one lacks, and can choose the wrong order."], "caution": "Some of these results are doubtful; see the notes after them.", "values": {"log_moment_slope_with_log_volume": 0.15, "hydrostatic_bulk_modulus_GPa": 82.9}, "structure": {"cell": {"a": 5.769, "c": 12.318}, "sites": [["Fe", "2c", "1/3", "2/3", 0.25], ["Ta", "2a", 0, 0, 0], ["Ta", "4f", "1/3", "2/3", 0.5018], ["S", "12i", 0, 0.3324, 0.3732]], "relaxed_in": "r²SCAN", "starting_structure": "a calculated one from the Materials Project"}, "ground_state": {"method": "r²SCAN", "program": "dft", "energy_above_hull_meV_per_atom": 0, "magnetic_order": "antiferromagnetic"}, "notes_on_the_results": {"notes": ["With 2% less and more volume (steps of 0.02 in ln V), and the shape and atoms relaxed, in the same magnetic order, the pressure changes by +1.74 and −1.57 GPa, which is a bulk modulus of 82.9 GPa. Each 1% of volume changes a by 0.22% and c by 0.55%.", "The integral of the spin density's size, which is 0.39 μB per atom, changes by −0.38% when squeezed and by +0.21% when stretched, so d ln m/d ln V is 0.15.", "Its elastic constants didn't settle whether the structure is mechanically stable, and these results are for it with its symmetry kept.", "The remaining notes are on the crystal's structure and ground state.", "A non-collinear magnetic order, of which none was calculated, is likely to be lower.", "In its magnetic order, a distortion shifts atoms by up to 0.01 Å, which is averaged out in the structure that is given."]}, "run_times": {"this_property": ["r²SCAN relaxation in a fixed cell, 6 runs (40 atoms, 120 k-points, spin-polarised): from 2.9 min (2 steps) to 4.7 min (4 steps) on 16 vCPUs (AMD EPYC), summing to 22 min."]}}